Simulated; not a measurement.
{"formula": "SrRhSn", "space_group": "C2/m", "property": "electric field gradients and quadrupole couplings", "method": {"name": "r²SCAN", "program": "dft", "known_error": "In our tests on 74 crystals, 83 quadrupole couplings of various elements lay typically 10% from the measured ones, and within 25% four times in five, though small ones can be far off."}, "notes": ["The gradients are for atoms at rest. Vzz is the tensor's principal value of largest size. A coupling is the size of eQVzz/h, for the isotope's tabulated quadrupole moment Q (Stone, IAEA, INDC(NDS)-0833, 2021).", "Spin–orbit coupling is left out, which can move the gradients at and beside Sn. In our tests it moved some heavy elements' by next to nothing, and Bi's in Bi₂Se₃ by over half."], "caution": "Some of these results are doubtful; see the notes after them.", "values": {"sites": {"Sr": {"Vzz_1e21_V_per_m2": -5.04, "asymmetry": 0.53, "Vzz_axis": "towards a neighbouring Rh", "isotope": "87Sr", "quadrupole_coupling_size_MHz": 37.2, "highest_NQR_line_MHz": 6.06}, "Rh": {"Vzz_1e21_V_per_m2": 8.64, "asymmetry": 0.13}, "Sn": {"Vzz_1e21_V_per_m2": 19.8, "asymmetry": 0.76}}}, "structure": {"cell": {"a": 12.127, "b": 4.61, "c": 5.71, "beta": 100.04}, "sites": [["Sr", "4i", 0.1214, 0, 0.3252], ["Rh", "4i", 0.202, 0, 0.8738], ["Sn", "4i", 0.3997, 0, 0.1663]], "relaxed_in": "r²SCAN", "starting_structure": "a calculated one from the Alexandria database"}, "ground_state": {"method": "r²SCAN", "program": "dft", "energy_above_hull_meV_per_atom": 30, "magnetic_order": "none"}, "notes_on_the_results": {"notes": ["At Rh and Sn, a coarser mesh of k-points may change the gradient by up to a quarter, or by 0.04 × 10²¹ V/m² where it is small.", "The remaining notes are on the crystal's structure and ground state.", "Another structure of this formula, one from Alexandria in space group P4/nmm, lies 9 meV per atom below the crystal."]}, "run_times": {"this_property": ["r²SCAN single point with electric field gradients, 2 runs (6 atoms): 8 s (1,200 k-points) and 29 s (2,592 k-points) on 16 vCPUs."]}}